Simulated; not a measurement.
{"formula": "LiRhF6", "space_group": "R-3", "property": "electronic permittivity and Born charges", "method": {"name": "HSE06 perturbation theory, with the ions held, on the structure from r²SCAN, in its magnetic order and averaged over that order's domains", "program": "dft", "known_error": "In our tests of HSE06 on 15 magnetic insulators, beside four in which it gave no value or didn't finish, the electronic permittivity was typically 6% from the measured one, and no crystal's mean error was much over 10%, except in two compounds of Eu, whose values were 20 and 51% too high, but no tested crystal had a moment on a 4d or 5d metal."}, "notes": ["The indices and the reflectance, at normal incidence, hold well below the gap and above the vibrations, and the polarisability is by Clausius and Mossotti's relation. A single permittivity is a mean over directions, and the single index and the reflectance follow from the mean electronic permittivity. The principal indices are listed lowest first, and the birefringence is their spread.", "Tensors have x along a and y in the plane of a and b, and a Born tensor is that of the atom at its site's listed position, with a row for each direction of the field.", "The structure's stability wasn't tested in HSE06.", "The remaining notes are on the crystal's structure and ground state.", "r²SCAN can choose the wrong magnetic order, or give one to a crystal that really has none."], "caution": "Some of these results are doubtful; see the notes after them.", "values": {"electronic_permittivity": 2.78, "refractive_index": 1.67, "principal_refractive_indices": [1.664, 1.668, 1.668], "birefringence": 0.004, "reflectance_below_the_gap": 0.063, "electronic_polarisability_Å3_per_formula_unit": 8.53, "electronic_permittivity_tensor": [[2.78, 0, 0], [0, 2.78, 0], [0, 0, 2.77]], "born_charges_e": [{"site": "Li", "mean": 1.46, "tensor": [[1.38, -0.38, 0], [0.38, 1.38, 0], [0, 0, 1.61]]}, {"site": "Rh", "mean": 4.23, "tensor": [[4.31, 0.14, 0], [-0.14, 4.31, 0], [0, 0, 4.06]]}, {"site": "F", "mean": -0.95, "tensor": [[-0.86, -0.42, 0.45], [-0.5, -1.04, 0.54], [0.45, 0.49, -0.95]]}]}, "structure": {"cell": {"a": 4.96, "c": 13.51}, "sites": [["Li", "3a", 0, 0, 0], ["Rh", "3b", 0, 0, 0.5], ["F", "18f", 0.0154, 0.3741, 0.2472]], "relaxed_in": "r²SCAN", "starting_structure": "a measured one from the Crystallography Open Database"}, "ground_state": {"method": "r²SCAN", "program": "dft", "energy_above_hull_meV_per_atom": 0, "magnetic_order": "antiferromagnetic"}, "notes_on_the_results": {"notes": ["Where the gap without exact exchange is narrow or closed, as it is here, HSE06's electronic permittivity can be far off.", "The remaining notes are on the crystal's structure and ground state.", "In its magnetic order, a distortion strains the crystal by up to 0.8% and shifts atoms by up to 0.02 Å, which is averaged out in the structure that is given.", "Without a U, the gap in r²SCAN of a compound with moments on an open d shell can be several times too narrow.", "The ground state leaves out spin–orbit coupling, which is strong on Rh, and can change or remove the moments, and with them the order and any gap."]}, "run_times": {"this_property": ["HSE06 single point (16 atoms, 48 k-points, spin-polarised): 38 s on 16 vCPUs (AMD EPYC).", "HSE06 DFPT permittivity and Born charges with their ground state (16 atoms, 48 k-points, further k-points of its own for the field's response, spin-polarised): 4.2 min on 32 vCPUs (AMD EPYC).", "Together these used 2.4 vCPU-hours."]}}